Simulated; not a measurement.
{"formula": "CaLa4Y3Te8", "space_group": "R-3m", "property": "relaxed structure and formation energy", "method": {"name": "r²SCAN+rVV10", "program": "dft"}, "notes": ["A learned potential took the relaxation's first steps, and DFT finished it. No distortion of lower symmetry was looked for, except any that an order of spins or orbitals brings, so the crystal may be unstable against one.", "The values with spin–orbit coupling rest on a further run, with no atom moved. All the others leave it out.", "The hull is built from a list of measured and predicted phases of these elements, in the same method. Most of those were relaxed by a learned potential and then loosely by DFT, which in a few left the potential's cell as it was.", "In our tests the cohesive energies of 22 transition metals missed by 0.4 eV per atom on average, and a compound carries its elements' errors in proportion.", "The states at the Fermi level are averaged over about 0.1 eV.", "A label such as La1 counts that element's sites, in the structure's order.", "The formation energy is relative to fcc Ca, double hcp La, hcp Y (ferromagnetic in r²SCAN+rVV10, unlike the real metal; the moments lower that metal by about 40 meV per Y atom) and trigonal Te.", "Our list of phases has no other structure of this formula, so none was compared."], "structure": {"cell": {"a": 8.887, "c": 22.134}, "sites": [["Ca", "3a", 0, 0, 0], ["La", "3b", 0, 0, 0.5], ["La", "9d", 0.5, 0, 0.5], ["Y", "9e", 0.5, 0, 0], ["Te", "6c", 0, 0, 0.2557], ["Te", "18h", 0.1661, 0.8339, 0.5889]], "relaxed_in": "r²SCAN+rVV10", "before_relaxation": {"source": "a calculated one from the Alexandria database", "space_group": "R-3m", "cell": {"a": 8.946, "c": 22.15}, "sites": [["Ca", "3a", 0, 0, 0], ["La", "3b", 0, 0, 0.5], ["La", "9d", 0.5, 0, 0.5], ["Y", "9e", 0.5, 0, 0], ["Te", "6c", 0, 0, 0.2553], ["Te", "18h", 0.166, 0.834, 0.5884]]}}, "values": {"formation_energy_eV_per_atom": -1.734, "energy_above_hull_meV_per_atom": 20, "cohesive_energy_eV_per_atom": 5.0, "band_gap_eV": 0.0, "states_at_fermi_level_per_eV_per_atom": 0.57, "unenhanced_sommerfeld_coefficient_mJ_per_K2_per_mol_of_atoms": 1.35, "density_g_per_cm3": 6.2, "volume_Å3_per_atom": 31.54, "magnetic_order": "none", "formation_energy_with_spin_orbit_eV_per_atom": -1.726, "band_gap_with_spin_orbit_eV": 0.0, "states_at_fermi_level_with_spin_orbit_per_eV_per_atom": 0.57, "dimensions_of_bonding": 3, "is_polar": false, "nearest_neighbours_Å": {"Y–Te": 3.09, "Ca–Te": 3.1, "La–Te": 3.23}, "neighbours": {"Ca": "6 Te at 3.10 Å [CaTe₆ octahedron]", "La1": "6 Te at 3.23 Å [LaTe₆ octahedron, angles 87 to 93°]", "La2": "6 Te at 3.24 Å [LaTe₆ octahedron, angles 87 to 93°]", "Y": "6 Te at 3.09 Å [YTe₆ octahedron]", "Te1": "3 Y at 3.09 Å and 3 La at 3.24 Å", "Te2": "2 Y at 3.09 Å, 1 Ca at 3.10 Å and 3 La (1 at 3.23 and 2 at 3.24 Å)"}, "lowest_mixture_of_other_formulas": [{"formula": "LaTe", "space_group": "Fm-3m", "share_of_atoms": 0.5, "formation_energy_eV_per_atom": -1.842, "structure_is_from": "the Materials Project"}, {"formula": "YTe", "space_group": "P6_3/mmc", "share_of_atoms": 0.375, "formation_energy_eV_per_atom": -1.578, "structure_is_by_analogy": true}, {"formula": "CaTe", "space_group": "Fm-3m", "share_of_atoms": 0.125, "formation_energy_eV_per_atom": -1.927, "structure_is_from": "the Materials Project"}], "energy_above_that_mixture_meV_per_atom": 20}, "notes_on_the_results": {"notes": ["Through its 6 Te, Ca shares edges with 6 La and 6 Y, and corners with 6 La. Through its 6 Te, La1 shares edges with 6 La and 6 Y, and corners with 6 Ca. Through its 6 Te, La2 shares edges with 2 Ca, 6 La and 4 Y, and corners with 6 Y. Through its 6 Te, Y shares edges with 2 Ca, 6 La and 4 Y, and corners with 6 La.", "The YTe in the mixture lies 35 meV per atom below a measured form, which is in space group Fm-3m (COD 9008769).", "No lower state came from starting with parallel or opposed spins."], "on_the_method": {"known_error": "On compounds with a large volume per atom in our tests, it missed measured formation enthalpies by 0.06 eV per atom and volumes by 1.7% on average. Its competing phases and elements may have used any of our builds. Put on one zero, their energies agreed within 0.13 meV per atom in nine of ten, but about one magnetic run in fifty ended in another state."}}, "run_times": {"relaxation_and_ground_state": ["The learned potential PET-MAD, first guess at the structure, which DFT may not use (16 atoms): 13 s on 4 vCPUs (AMD EPYC).", "r²SCAN+rVV10 single point, 2 runs (16 atoms): 9 s (4×4×4 k-mesh, light settings) and 14 s (3×3×3 k-mesh, spin-polarised) on 4 vCPUs (AMD EPYC).", "r²SCAN+rVV10 single point, 9 runs: from 6 s to 24 s (both of those: 16 atoms, 4×4×4 k-mesh, spin-polarised, light settings) on 16 vCPUs, summing to 2.4 min.", "r²SCAN+rVV10 relaxation (16 atoms, 108 k-points, 5 steps): 16 s on 16 vCPUs (AMD EPYC).", "r²SCAN+rVV10 single point with band energies (16 atoms, 98 k-points, bands at 60 k-points): 46 s on 16 vCPUs (Intel Xeon).", "r²SCAN+rVV10 single point with density of states (16 atoms, 50 k-points, 400-point k-mesh for the density of states): 16 s on 16 vCPUs (Intel Xeon).", "r²SCAN+rVV10+SOC single point with density of states (16 atoms, 50 k-points, 400-point k-mesh for the density of states): 54 s on 16 vCPUs (Intel Xeon).", "Together these used 75 vCPU-minutes."]}}